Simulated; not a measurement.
{"formula": "In2Te3", "space_group": "Imm2", "property": "the gap in a hybrid whose share of exact exchange follows the crystal's screening", "method": {"name": "a dielectric-dependent hybrid, starting from the crystal as relaxed in r²SCAN+rVV10", "program": "dft", "run_in": "DD-r²SCANH with spin–orbit coupling", "in_general": "DD-r²SCANH is r²SCAN with a share 1/ε∞ of exact exchange at every range. Elements beyond Ni bring spin–orbit coupling, except beside some lanthanides. Zero-point motion, narrowing wide gaps by up to 1 eV, is omitted. Allowing for both, over 39 solids (Riemelmoser et al., 2026, Nat. Commun. 17, 8323) its mean error was 0.1 eV for gaps under 4.5 eV and 0.4 above. HSE06 rivals it only below 2 eV. The DFT code gives the permittivity and the levels, and our own scripts find the band edges among them.", "caveats": ["This hybrid has no fitted number, but its authors chose r²SCAN as its base by agreement with measured band gaps, and this crystal may have been among those compared.", "The real crystal is zinc blende with a third of its In sites empty, at random or in a large superstructure. This is a small ordered model of it, in Imm2."]}, "structure": {"cell": {"a": 4.377, "b": 13.18, "c": 6.246}, "sites": [["In", "4d", 0, 0.16, 0], ["Te", "2a", 0, 0, 0.2784], ["Te", "4d", 0, 0.3502, 0.2086]], "relaxed_in": "r²SCAN+rVV10", "starting_structure": "a calculated one from the Materials Project"}, "values": {"band_gap_by_DD-r²SCANH_in_eV": 1.03, "excess_of_the_least_direct_gap_over_the_band_gap_by_DD-r²SCANH_in_eV": 0, "electronic_permittivity_by_r²SCAN": 9.21}, "notes_on_the_results": {"notes": ["The DFT code calculated the crystal as relaxed in r²SCAN+rVV10, with no atom moved, in the dielectric-dependent hybrid DD-r²SCANH, which here is r²SCAN with 10.9% exact exchange at every range.", "That share is the inverse of the electronic permittivity, which by perturbation theory in r²SCAN is 9.21, the mean of the principal values 9.18, 9.20 and 9.25.", "Band gap in DD-r²SCANH, with spin–orbit coupling: 1.03 eV, direct, at Γ. Without the coupling the band gap is 1.09 eV, and indirect."]}, "run_times": {"this_calculation": ["r²SCAN DFPT permittivity and Born charges with their ground state (5 atoms, 192 k-points, 2,688-point k-mesh for the field's response in a reduced basis): 13 min on 16 vCPUs (AMD EPYC).", "r²SCAN-based global hybrid single point (5 atoms, 72 k-points): 44 s on 16 vCPUs (AMD EPYC).", "r²SCAN-based global hybrid single point with band energies (5 atoms, 72 k-points, bands at 3 k-points): 63 s on 16 vCPUs (Intel Xeon).", "r²SCAN+SOC single point with band energies (5 atoms, 64 k-points, with a search for the band edges over many further k-points): 39 s on 16 vCPUs (AMD EPYC).", "r²SCAN-based global hybrid+SOC single point with band energies (5 atoms, 72 k-points, bands at 1 k-point): 5.8 min on 16 vCPUs (AMD EPYC).", "Together these used 5.6 vCPU-hours."]}}